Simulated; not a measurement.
{"formula": "BiMgS2Cl", "space_group": "C2/m", "property": "effective masses", "method": {"name": "r²SCAN without spin–orbit coupling or phonons, as the bare bands' conductivity masses, averaged over each edge's carriers at 300 K", "program": "The DFT code and BoltzTraP2 26.3.1", "known_error": "Without spin–orbit coupling, masses in compounds of Tl, Pb, Bi, Po or At can be far off, and in our tests on two lead chalcogenides were about four times the measured ones or more."}, "notes": ["A carrier's mass is the harmonic mean over directions.", "The distance to the next band is the least at one k-point, among the states within 0.1 eV of the edge.", "Spin–orbit coupling on its heavy atoms can change the masses markedly.", "Coordinates of k are in the reciprocal axes of the conventional cell.", "The remaining notes are on the crystal's structure and ground state.", "Without spin–orbit coupling, the gap in r²SCAN of a compound of Pb, Bi or Po can be far wider than the real one, as it is in PbTe and Bi₂Te₃.", "With spin–orbit coupling a gap in r²SCAN is usually too narrow, so it needn't be nearer the real one than the gap without."], "values": {"electron_mass_mₑ": 0.48, "electron_masses_by_direction_mₑ": {"along b": 0.23, "at 16° from the normal to the ab plane": 0.75, "at 16° from a": 1.6}, "electron_density_of_states_mass_mₑ": 0.62, "effective_density_of_conduction_states_at_300_K_per_cm3": 1.2e+19, "conduction_bottom_at": "zone-boundary point k = (1, 0, 0)", "distance_to_the_next_conduction_band_eV": 0.45, "hole_mass_mₑ": 1.4, "hole_masses_by_direction_mₑ": {"along b": 1.1, "at 7° from [10−1]": 1.5, "at 9° from [101]": 2.1}, "hole_density_of_states_mass_mₑ": 1.5, "effective_density_of_valence_states_at_300_K_per_cm3": 4.7e+19, "valence_top_at": "zone-boundary point k = (0, 0, 0.5)", "distance_to_the_next_valence_band_eV": 0.12}, "structure": {"cell": {"a": 12.543, "b": 3.865, "c": 9.508, "beta": 89.78}, "sites": [["Bi", "4i", 0.2835, 0, 0.2016], ["Mg", "2a", 0, 0, 0], ["Mg", "2c", 0, 0, 0.5], ["S", "4i", 0.0736, 0, 0.7515], ["S", "4i", 0.3626, 0, 0.9488], ["Cl", "4i", 0.3734, 0, 0.5624]], "relaxed_in": "r²SCAN", "starting_structure": "a calculated one from the Open Quantum Materials Database"}, "ground_state": {"method": "r²SCAN", "program": "dft", "energy_above_hull_meV_per_atom": 0, "magnetic_order": "none"}, "run_times": {"this_property": ["r²SCAN single point with band energies (10 atoms, 40 k-points, bands at 85 k-points): 28 s on 4 vCPUs (Intel Xeon).", "r²SCAN single point with band energies, 4 runs (10 atoms, 40 k-points): from 11 s (bands at 291 k-points) to 17 s (bands at 267 k-points) on 16 vCPUs (Intel Xeon), summing to 57 s.", "BoltzTraP2, band interpolation and Boltzmann transport (10 atoms, 5 bands, 603 irreducible k-points): 8 s on 4 vCPUs (AMD EPYC).", "Together these used 18 vCPU-minutes."]}}